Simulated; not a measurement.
{"property": "XPS core-level shifts at a defect", "host": "germanium", "formula": "Ge", "space_group": "Fd-3m", "defect": "Al on a site of Ge next to N on a site of Ge", "symbol": "Al_Ge–N_Ge(-2)", "charge": -2, "series": ["Core-level shifts of N in germanium", "Core-level shifts of Al in germanium", "Core-level shifts of the host's atoms around a guest on a site of Ge next to N on a site of Ge in germanium"], "method": "Every value is calculated by DFT, and not measured, in the plane-wave PAW program VASP 6.6.1. The cell has 216 sites, on the measured lattice (at 298 K, doi:10.1107/S0021889875010965), with one mean-value k-point, a cutoff of 410 eV, a finer grid for the density than usual and the PAW files Al_GW, Ge_GW and N. The Ge that gets a hole has Ge_d_GW instead, whose d shell is in the valence, both with the hole and without, but not in the relaxation or the table of atoms. The start is the lowest state of this charge in an earlier search of many sites, shapes and spins, in r²SCAN and HSE06. Its relaxation is in the meta-GGA r²SCAN, as a closed shell. That state's bonds, charges and core levels are used to choose at most three atoms, within 5.5 Å of the defect. On that structure, r²SCAN, the screened hybrid HSE06 and the GGA PBEsol give each one's binding energy as the difference of two total energies (ΔSCF), without and with a whole core hole. Its electron leaves the cell, the valence electrons relax, and the atoms and the other core electrons are held. The hole has no spin, and there is no spin–orbit coupling. Such an energy holds a constant of the PAW file, so only its shift is given, from a reference in the same supercell. Our own code aligns each cell with the perfect one by its far atoms' core levels, and takes out the potential of a charged defect's images, as Kumagai and Oba's point charges (Phys. Rev. B 89, 195205) in the crystal's calculated static permittivity. Bader charges are from critic2, with the smooth valence density summed in the whole density's basins, so they can differ from all-electron ones. The warm-ups start from neutral atoms' density, which in a charged cell draws a harmless warning from VASP's mixer (BRMIX).", "definitions": "A positive shift is to a higher binding energy. It's that between two peaks of one sample, with one Fermi level, in the limit of few defects. A defect that moves the Fermi level also moves all the peaks together, which isn't counted. A charged defect's own potential is counted, with no screening by free carriers or by a nearby defect of the other sign. The initial-state part is from the Kohn–Sham core level in the ground state, and the screening part is the rest, which is negative where the electrons screen the hole better than at the reference. The final state is the one that an SCF with a closed shell reached, and there are no satellites, widths or intensities. Few atoms lie beside a dilute defect, so a shift doesn't show that its peak could be seen. A small v is a vacancy.", "lab_check": "This method missed its lab check, whose mark was a mean miss of 25%. On 36 shifts of a host's atom with one or two known bonds changed, r²SCAN's mean miss was 0.63 eV, or 56% of the measured shifts' mean size (59% in HSE06 and 52% in PBEsol). Of the 34 that were measured at 0.3 eV or more, it gave 33 the right sign and 1 almost no shift, but it gave the smaller shift of Si–H in silicon the wrong sign. All are lines of O, C, Si, Ge or As, so no metal's line was checked, and none was measured at a lone defect in a bulk crystal. They are of the same bond at a surface, at an interface or in a film, where its strain, screening and charge differ. Our shift was too large in 13 of the 14 where our defect was charged (mostly O–H), and too small in 15 of the 22 where it was neutral. On 6 shifts between two forms of a guest, mostly in heavily doped or implanted samples, r²SCAN's mean miss was 2.55 eV (89%), with every sign right. Most of that miss is from two shifts in SiO₂ between forms of opposite charge, which it made about 2.5 times too large.", "known_error": "In our tests in r²SCAN, a cell about twice as large moved 35 shifts at 16 charged defects by a mean 0.02 eV (1.5% of their mean size) and at most 0.08, and 12 shifts at 6 neutral ones by a mean 0.04 eV (6%) and at most 0.15, at a deep defect in silicon. A cutoff of 600 eV with harder PAW files for the light elements moved 20 shifts by a mean 0.01 eV (0.7%). Like atoms' core levels in the perfect cells differ by up to 0.04 eV, and mostly by under 0.01, so a shift of under 0.1 eV means little. Searching 61 defects again, with three times the random moves, found a lower state at 7 of their 183 stable charges (4%).", "notes": ["With one k-point, atoms that should be alike beside a deep defect in silicon can differ in their places and shifts, and the most shifted of them is the one given. This host's narrow gap probably gives it the same error.", "In our tests on a few gas molecules, the frozen core of this PAW file for Al put two Al 2p shifts a mean 0.15 eV (12%) off all-electron ΔSCF's in PySCF."], "lines": [{"line": "N 1s", "atom": "N1", "which": "the defect's own N", "neighbours_in_r²SCAN": "1 Al at 1.87 Å and 2 Ge at 1.91 to 1.92 Å", "Bader_charge_in_r²SCAN_e": -1.67, "against": "the line of N_Ge(-1) in the same crystal", "shift_eV": {"r²SCAN": -0.53, "HSE06": -0.57, "PBEsol": -0.48}, "agreement_between_methods": "The three methods agree on the sign. They span 0.09 eV, or 17% of their mean size.", "parts_in_r²SCAN_eV": {"initial_state": -0.7, "screening": 0.17}, "alignment_and_images_included_in_r²SCAN_eV": -0.14, "reference_sites_in_r²SCAN": [{"neighbours": "3 Ge at 1.94 to 1.95 Å", "Bader_charge_e": -1.38}]}, {"line": "Al 2p", "atom": "Al2", "which": "the defect's own Al", "neighbours_in_r²SCAN": "1 N at 1.87 Å and 3 Ge at 2.49 to 2.54 Å", "Bader_charge_in_r²SCAN_e": 2.0, "against": "the line of Al_Ge(-1) in the same crystal", "shift_eV": {"r²SCAN": 0.57, "HSE06": 0.57, "PBEsol": 0.49}, "agreement_between_methods": "The three methods agree on the sign. They span 0.08 eV, or 15% of their mean size.", "parts_in_r²SCAN_eV": {"initial_state": 0.43, "screening": 0.14}, "alignment_and_images_included_in_r²SCAN_eV": -0.17, "reference_sites_in_r²SCAN": [{"neighbours": "4 Ge at 2.44 to 2.45 Å", "Bader_charge_e": 1.84}]}, {"line": "Ge 2p", "atom": "Ge3", "which": "the Ge whose bonds the defect changes most, or one of several such, which is on or near a site of its own, 1.9 Å from the nearest part of the defect", "neighbours_in_r²SCAN": "1 N at 1.91 Å and 3 Ge at 2.44 to 2.55 Å", "Bader_charge_in_r²SCAN_e": 0.52, "against": "the line of Ge in the perfect crystal", "shift_eV": {"r²SCAN": 0.06, "HSE06": 0.08, "PBEsol": 0.03}, "agreement_between_methods": "The three methods agree that it's within 0.1 eV of zero. They span 0.05 eV.", "parts_in_r²SCAN_eV": {"initial_state": -0.09, "screening": 0.15}, "alignment_and_images_included_in_r²SCAN_eV": -0.31, "reference_sites_in_r²SCAN": [{"neighbours": "4 Ge at 2.45 Å", "Bader_charge_e": 0.0}]}], "structure_in_r²SCAN": {"shape": "One N lies 0.85 Å from a 4-fold site of Ge, with 1 Al at 1.87 Å and 2 Ge at 1.91 to 1.92 Å. One Al lies 0.57 Å from a 4-fold site of Ge, with 1 N at 1.87 Å and 3 Ge at 2.49 to 2.54 Å. Those two atoms are 1.87 Å apart.", "largest_force_eV_per_Å": 0.03, "triplet_above_the_closed_shell_at_this_structure_and_k_point_eV": 0.65, "nearest_and_most_shifted_atoms": {"columns": "atom, x, y and z (Å from the defect's middle), Bader charge (e), and initial-state shift (eV; Al 2p, Ge 2p and N 1s) from its own site in the perfect crystal, or for one of the defect's own atoms from its reference. The initial-state shifts of Ge are rough here, with the d shell frozen, which has moved them by up to 0.6 eV, or more than their size", "rows": ["N1 0.357 0.786 0.365 -1.67 -0.70", "Al2 -0.357 -0.786 -0.365 +2.00 +0.43", "Ge3 -0.500 1.583 1.875 +0.52 +0.00", "Ge4 1.881 1.573 -0.499 +0.51 +0.00", "Ge5 -1.983 0.175 -1.982 -0.40 -0.91", "Ge6 0.792 -2.485 -1.863 -0.42 -0.70", "Ge7 -1.868 -2.483 0.777 -0.41 -0.70", "Ge8 2.031 -1.147 2.004 -0.01 -1.07", "Ge9 -2.071 3.053 0.732 -0.02 -0.47", "Ge10 0.740 3.051 -2.073 -0.02 -0.47", "Ge11 0.817 2.939 3.512 -0.02 -0.21", "Ge12 3.514 2.937 0.815 -0.02 -0.23", "Ge13 -1.906 0.182 3.469 -0.02 -0.23", "Ge14 3.466 0.170 -1.905 -0.02 -0.22", "Ge15 -0.678 1.622 -3.464 -0.01 -0.46", "Ge16 -3.462 1.625 -0.685 -0.01 -0.46", "Ge17 -0.605 -4.017 2.227 -0.02 -0.51", "Ge18 2.241 -4.026 -0.615 -0.02 -0.51", "Ge19 0.902 -2.652 3.594 -0.03 -0.63", "Ge20 3.605 -2.667 0.896 -0.03 -0.66"]}, "references": {"Al_Ge(-1)": "One Al lies on a 4-fold site of Ge, with 4 Ge at 2.44 to 2.45 Å.", "N_Ge(-1)": "One N lies 0.86 Å from a 4-fold site of Ge, with 3 Ge at 1.94 to 1.95 Å."}, "primitive_cell_Å": ["0.0000 2.8289 -2.8289", "-2.8285 -2.8288 0.0000", "0.0000 2.8289 2.8289"], "supercell_matrix": [[3, 6, 3], [3, 0, 3], [3, 0, -3]], "nearest_image_Å": 17}, "run_times": ["r²SCAN relaxation in VASP, with core levels and a triplet's single point, 3 runs (216 atoms): 1,289 to 1,896 s each on 16 vCPUs (AMD EPYC, Intel Xeon).", "r²SCAN relaxation of the perfect cell in VASP, with core levels (216 atoms): 403 s on 16 vCPUs (AMD EPYC).", "r²SCAN single point in VASP, and its Bader charges in critic2, 4 runs (216 atoms): 846 to 1,003 s each on 16 vCPUs (AMD EPYC).", "r²SCAN single points without a core hole and with each, in VASP, from a semilocal warm-up, 5 runs (216 atoms): 772 to 1,838 s each on 16 vCPUs (AMD EPYC).", "HSE06 single point without a core hole, in VASP, from a semilocal warm-up, 6 runs (216 atoms): 1,335 to 3,070 s each on 16 vCPUs (AMD EPYC, Intel Xeon).", "HSE06 single point with a core hole, in VASP, from a semilocal warm-up, 6 runs (216 atoms): 1,574 to 2,864 s each on 16 vCPUs (AMD EPYC).", "PBEsol single points without a core hole and with each, in VASP, from a semilocal warm-up, 5 runs (216 atoms): 379 to 1,981 s each on 16 vCPUs (AMD EPYC, Intel Xeon).", "PBEsol single point without a core hole, in VASP, from a semilocal warm-up (216 atoms): 180 s on 16 vCPUs (AMD EPYC)."]}